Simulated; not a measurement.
{"formula": "Ag2PbGeS4", "space_group": "Ama2", "property": "Seebeck coefficient against doping and temperature", "of": {"carriers": "holes"}, "method": {"name": "Boltzmann equation at a constant relaxation time, on r²SCAN's bands with spin–orbit coupling", "program": "The DFT code and BoltzTraP2 26.3.1", "known_error": "In our only tests with gaps over 1 eV in r²SCAN, on three oxides and TiCoSb, whose gaps reach 2.2 eV, it fell short of all 14 measured coefficients, typically by a third. Our checks add no k-points between the lines that a note describes, so a value can occasionally be off by several times what they show, above all where many bands cross near an edge, as in a supercell."}, "notes": ["Each mass is that of one parabolic band with as many holes and the same conductivity or Seebeck coefficient.", "The values without an axis are for grains of all orientations side by side.", "While one sign of carrier conducts, the coefficient depends on how the relaxation time changes with energy, and not on its length. The second set of values has scattering in proportion to the density of states, which in doped crystals missed measurements by more, nearly always falling short, and sometimes had the wrong sign.", "The highest power factor is sought among the dopings of 10¹⁷ to 10²¹ per cm³ that give the coefficient the carriers' own sign, and leave the Fermi level within 0.5 eV of the gap.", "Doping only moves the Fermi level in the static crystal's bands, which is crude at 10²¹ per cm³. Phonon drag and polarons are left out, and whether the crystal can be so doped or so heated isn't calculated.", "The remaining notes are on the crystal's structure and ground state.", "r²SCAN puts Cu's and Ag's filled d levels too high, so such a compound's gap is typically 0.6 to 1.1 eV too narrow, and can close.", "With spin–orbit coupling a gap in r²SCAN is usually too narrow, so it needn't be nearer the real one than the gap without."], "caution": "Some of these results are doubtful; see the notes after them.", "values": {"net_doping_per_cm3": [1e+18, 1e+19, 1e+20, 1e+21], "seebeck_coefficient_microvolt_per_K": {"300 K": [554, 358, 174, 44], "600 K": [644, 446, 253, 90], "900 K": [686, 499, 303, 127]}, "seebeck_coefficient_with_scattering_by_density_of_states_microvolt_per_K": {"300 K": [487, 293, 122, 15], "600 K": [585, 388, 197, 40], "900 K": [628, 440, 246, 72]}, "seebeck_coefficient_by_axis_microvolt_per_K": {"a": {"300 K": [527, 330, 144, -34], "600 K": [596, 398, 202, 39], "900 K": [598, 461, 268, 134]}, "b": {"300 K": [565, 369, 184, 57], "600 K": [662, 464, 270, 107], "900 K": [704, 516, 320, 139]}, "c": {"300 K": [553, 356, 172, 38], "600 K": [639, 441, 246, 77], "900 K": [682, 489, 292, 112]}}, "conductivity_over_relaxation_time_1e18_per_ohm_m_s": {"300 K": [0.028, 0.28, 2.7, 19], "600 K": [0.023, 0.23, 2.2, 17], "900 K": [0.019, 0.19, 1.9, 15]}, "conductivity_over_relaxation_time_by_axis_1e18_per_ohm_m_s": {"a": {"300 K": [0.01, 0.1, 0.87, 2.2], "600 K": [0.0062, 0.061, 0.55, 2.2], "900 K": [0.0042, 0.041, 0.38, 2.2]}, "b": {"300 K": [0.031, 0.31, 3.1, 26], "600 K": [0.029, 0.29, 2.8, 25], "900 K": [0.026, 0.26, 2.5, 22]}, "c": {"300 K": [0.044, 0.43, 4.1, 27], "600 K": [0.035, 0.35, 3.4, 24], "900 K": [0.028, 0.28, 2.7, 20]}}, "undoped_seebeck_coefficient_microvolt_per_K": {"600 K": 2, "900 K": -41}, "undoped_seebeck_coefficient_with_scattering_by_density_of_states_microvolt_per_K": {"600 K": 27, "900 K": -36}, "undoped_seebeck_coefficient_by_axis_microvolt_per_K": {"a": {"600 K": -832, "900 K": -689}, "b": {"600 K": 12, "900 K": 24}, "c": {"600 K": 552, "900 K": 354}}, "undoped_conductivity_over_relaxation_time_1e18_per_ohm_m_s": {"600 K": 2.5e-05, "900 K": 0.003}, "undoped_conductivity_over_relaxation_time_by_axis_1e18_per_ohm_m_s": {"a": {"600 K": 1.8e-05, "900 K": 0.0022}, "b": {"600 K": 3.1e-05, "900 K": 0.0038}, "c": {"600 K": 2.7e-05, "900 K": 0.003}}, "undoped_carriers_of_each_sign_per_cm3": {"600 K": 550000000000000.0, "900 K": 7.6e+16}, "fermi_level_below_the_valence_band_top_eV": {"300 K": [-0.1, -0.04, 0.04, 0.19], "600 K": [-0.26, -0.14, -0.01, 0.17], "900 K": [-0.45, -0.27, -0.09, 0.14]}, "conductivity_mass_in_electron_masses": {"300 K": [0.99, 1.0, 1.0, 1.5], "600 K": [1.2, 1.2, 1.3, 1.7], "900 K": [1.5, 1.5, 1.5, 1.9]}, "seebeck_mass_in_electron_masses": {"300 K": [1.6, 1.6, 1.6, 1.5], "600 K": [1.6, 1.6, 1.6, 1.6], "900 K": [1.6, 1.6, 1.6, 1.6]}, "highest_power_factor_over_relaxation_time_1e10_W_per_m_K2_s": {"300 K": 8.3, "600 K": 18, "900 K": 26}, "doping_at_that_power_factor_per_cm3": {"300 K": 1e+20, "600 K": 3e+20, "900 K": 5e+20}, "seebeck_coefficient_at_that_power_factor_microvolt_per_K": {"300 K": 149, "600 K": 163, "900 K": 169}, "gap_of_these_bands_eV": 1.3}, "structure": {"cell": {"a": 10.184, "b": 10.399, "c": 6.887}, "sites": [["Ag", "8c", 0.099, 0.117, 0], ["Pb", "4a", 0, 0, 0.484], ["Ge", "4b", 0.25, 0.2986, 0.4461], ["S", "4b", 0.25, 0.1172, 0.6148], ["S", "4b", 0.25, 0.4599, 0.6574], ["S", "8c", 0.0692, 0.3025, 0.2628]], "relaxed_in": "r²SCAN", "starting_structure": "a calculated one from the Materials Project"}, "ground_state": {"method": "r²SCAN", "program": "dft", "energy_above_hull_meV_per_atom": 0, "magnetic_order": "none"}, "notes_on_the_results": {"notes": ["The undoped crystal's own electrons and holes change the coefficient by 10 μV/K or more up to 10¹⁸ per cm³ at 900 K, and the second set's often at heavier doping and lower temperature too. Those values hang on the gap, and on giving electrons and holes the same relaxation time. r²SCAN usually makes a gap too narrow.", "The bands have a gap of 1.30 eV, against a gap of 1.72 eV without spin–orbit coupling.", "Within 0.3 eV of their top, the valence bands have maxima at the zone-boundary point k = (0.5, 1, 0) (one valley, shared by 2 bands). Here k is in the reciprocal axes of the conventional cell. Valleys with a barrier of under 15 meV between them count as one. Where two bands cross, the interpolation can make the crossing look like a valley.", "The sums count the calculated bands' states within 1.2 eV of the band edges, with BoltzTraP2's limit on the Fermi function's argument (fd._FD_XMAX) set to 60. For the second set, our script finds the mean squared velocity at each energy in bins of 0.005 meV, on up to eight randomly shifted k-meshes.", "BoltzTraP2 interpolated the bands from 796 k-points that symmetry leaves distinct, and misses further points near the edges by about 1 meV. The crystal's lattice planes lie up to 10.2 Å apart, so each k-point near a band edge was put on a line of 12 across the zone, at right angles to those planes. As a check, the sums were repeated with lines of half as many, and with a Fourier series that is smoother from one line to the next, each time with other random shifts. That changes the given tables of Seebeck coefficients and conductivities by 2% or less, with a coefficient's size taken as at least 86 μV/K and at most 500.", "The undoped values hang on the gap, and the coefficient above all on the assumption that electrons and holes have the same relaxation time. At 600 and 900 K they hold only for a perfect crystal, since a real one's defects can outnumber so few carriers. At 300 K so few carriers cross the gap that they aren't given."]}, "run_times": {"this_property": ["r²SCAN+SOC single point with band energies, 4 runs (16 atoms, 32 k-points): from 15 s (bands at 10 k-points) to 2.5 min (bands at 183 k-points) on 16 vCPUs, summing to 5.7 min.", "r²SCAN+SOC single point with band energies, 3 runs (16 atoms, 32 k-points): from 3.3 min (bands at 164 k-points) to 7.9 min (bands at 163 k-points) on 16 vCPUs (Intel Xeon), summing to 16 min.", "BoltzTraP2, band interpolation and Boltzmann transport, 3 runs (16 atoms, 20 bands): from 21 s to 33 s (both of those: 796 irreducible k-points) on 4 vCPUs (AMD EPYC), summing to 80 s.", "BoltzTraP2, band interpolation and search for valleys (16 atoms, 20 bands, 312 irreducible k-points): 10 s on 4 vCPUs (AMD EPYC).", "Together these used 5.8 vCPU-hours."]}}